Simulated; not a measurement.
{"formula": "BeZnGe2As4", "space_group": "I-4", "property": "band gap under pressure", "method": {"name": "r²SCAN, from cells of slightly less and more volume with the shape and atoms relaxed, at 0 K", "program": "dft", "known_error": "In our tests of r²SCAN on nine mostly stiff crystals without moments, the gap's dE/d ln V was on average 1.0 eV from the measured one and its dE/dP 7 meV per GPa, though a soft crystal's error per GPa can be many times that."}, "caution": "Some of these results are doubtful; see the notes after them.", "values": {"gap_slope_with_pressure_meV_per_GPa": 25.9, "gap_slope_with_log_volume_eV": -1.89, "least_direct_gap_slope_with_log_volume_eV": null, "hydrostatic_bulk_modulus_GPa": 73.3}, "structure": {"cell": {"a": 5.53, "c": 11.049}, "sites": [["Be", "2a", 0, 0, 0], ["Zn", "2c", 0, 0.5, 0.25], ["Ge", "2b", 0, 0, 0.5], ["Ge", "2d", 0, 0.5, 0.75], ["As", "8g", 0.2363, 0.2369, 0.12]], "relaxed_in": "r²SCAN", "starting_structure": "a calculated one from the Open Quantum Materials Database"}, "ground_state": {"method": "r²SCAN", "program": "dft", "energy_above_hull_meV_per_atom": 9, "band_gap_eV": 0.91, "magnetic_order": "none"}, "notes_on_the_results": {"notes": ["With 2% less and more volume (steps of 0.02 in ln V), and the shape and atoms relaxed, the pressure changes by +1.53 and −1.40 GPa, which is a bulk modulus of 73.3 GPa. Each 1% of volume changes a by 0.34% and c by 0.32%.", "The r²SCAN gap changes by +39 meV when squeezed and by −37 meV when stretched, so dE/d ln V is −1.89 eV and dE/dP is 25.9 meV per GPa.", "The least direct gap changes by +91 meV when squeezed and by −104 meV when stretched. Those make no single slope. The squeezed side alone gives a dE/d ln V of −4.54 eV and the stretched side −5.18, and neither counts as a result.", "The remaining notes are on the crystal's structure and ground state.", "At its size, the gap in r²SCAN is typically 20 to 40% too narrow, by our tests, and can be under half the real one."]}, "run_times": {"this_property": ["r²SCAN relaxation in a fixed cell, 5 runs (8 atoms, 245 k-points): from 6 s (1 step) to 13 s (3 steps) on 16 vCPUs (AMD EPYC), summing to 50 s.", "r²SCAN single point with band energies, 3 runs (8 atoms, bands at 25 k-points): from 7 s (75 k-points) to 7 s (4×4×4 k-mesh) on 4 vCPUs (AMD EPYC), summing to 21 s.", "Together these used 15 vCPU-minutes."]}}